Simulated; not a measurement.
{"formula": "MgCdTe2", "space_group": "Pm", "property": "refractive index and optical absorption", "method": {"name": "r²SCAN+rVV10 by independent particles, moved to HSE06's gap, without excitons, local fields, phonons or spin–orbit coupling", "program": "dft", "known_error": "In our tests on 54 crystals with direct gaps over 1.2 eV, it missed the refractive index measured below the gap by 3% on average, while Abbe numbers were about a quarter too high, and absorption near the edge was often only half the measured."}, "notes": ["If p, d or f levels of Te form a band edge, spin–orbit coupling mixes them, which can shrink the spread between polarisations.", "The onsets share the error of HSE06's gap. In our tests on 150 semiconductors to which it gave 1 to 4 eV, HSE06 missed the measured gap by 0.3 eV on average, and was up to about 1 eV too narrow in ionic ones.", "The remaining notes are on the crystal's structure and ground state.", "The gap in r²SCAN+rVV10 is typically 20 to 30% too narrow, by our tests.", "With spin–orbit coupling a gap in r²SCAN+rVV10 is usually too narrow, so it needn't be nearer the real one than the gap without."], "caution": "Some of these results are doubtful; see the notes after them.", "structure": {"cell": {"a": 7.862, "b": 4.66, "c": 7.87, "beta": 108.48}, "sites": [["Mg", "1a", 0, 0, 0], ["Mg", "1b", 0.2502, 0.5, 0.2663], ["Cd", "1a", 0.5095, 0, 0.5082], ["Cd", "1b", 0.5025, 0.5, 0.003], ["Te", "1a", 0.1188, 0, 0.3823], ["Te", "1a", 0.6288, 0, 0.8831], ["Te", "1b", 0.1217, 0.5, 0.8805], ["Te", "1b", 0.6395, 0.5, 0.3842]], "relaxed_in": "r²SCAN+rVV10", "starting_structure": "a calculated one from the Alexandria database"}, "values": {"refractive_index_at_long_wavelengths": 2.47, "electronic_permittivity": 6.12, "refractive_index_at_589_nm": 2.76, "refractive_index_at_589_nm_by_polarisation": {"perpendicular to the bc plane": 2.69, "along b": 2.77, "along c": 2.8}, "birefringence_at_long_wavelengths": 0.043, "birefringence_at_589_nm": 0.108, "abbe_number": null, "onset_of_direct_absorption_at_1_per_μm_eV": 2.21, "onset_above_band_gap_eV": 0.1, "onset_of_direct_absorption_at_10_per_μm_eV": 3.19, "direct_absorption_at_589_nm_per_μm": 0, "efficiency_of_an_ideal_solar_cell_0.5_μm_thick_by_direct_absorption_percent": 17.7}, "ground_state": {"method": "r²SCAN+rVV10", "program": "dft", "energy_above_hull_meV_per_atom": 71, "magnetic_order": "none"}, "notes_on_the_results": {"notes": ["Every transition is moved up by 0.39 eV, which makes the least direct gap 2.11 eV, as in HSE06. That is also its band gap.", "The transition across r²SCAN+rVV10's least direct gap, at Γ, is allowed: its Kane energy 2|p|²/m is 3.12 eV, as a mean over polarisations. Another strong transition lies only 0.08 eV higher, and isn't counted.", "Some polarisation reaches 1 per μm at 2.13 eV, and at 2.27 eV all of them do, a spread of 0.14 eV. The first polarisation lies at 6° from c and the last along b, 90° apart.", "Up to 9 eV, the mean ε₂, smoothed, has a peak of 14 at 5.0 eV.", "The mean index rises by 0.1961 from 656 to 486 nm, for an Abbe number of 9.0, which doesn't count, since the crystal absorbs at or near those wavelengths.", "Sunlight (AM1.5G) offers 12.4 mA/cm² above the band gap of 2.11 eV, of which a film 500 nm thick on a mirror, with no reflection at its front, absorbs 10.7. With only the radiative loss of a perfect absorber with that gap, a film's efficiency would be 17.7%.", "Spin–orbit coupling, which is left out, narrows the least direct gap by 0.27 eV, and may move the onsets by as much. The absorption at 589 nm could then be much stronger.", "The remaining notes are on the crystal's structure and ground state.", "Another structure of this formula, one from the Materials Project in space group R3m, lies 68 meV per atom below the crystal."]}, "run_times": {"this_property": ["HSE06 single point with band energies (8 atoms, 45 k-points, bands at 2 k-points): 21 s on 16 vCPUs (AMD EPYC).", "r²SCAN+rVV10 single point with independent-particle optics, 2 runs (8 atoms, 54 k-points): 36 s (1 k-point for the optics, 17 empty bands) and 10 min (48 empty bands) on 4 vCPUs (AMD EPYC).", "Together these used 48 vCPU-minutes."]}}